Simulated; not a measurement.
{"formula": "AmVSiO5", "space_group": "P-1", "property": "orbital make-up of the electronic states", "method": {"name": "r²SCAN+U (U = 1 eV on V), with Löwdin's projections of the states", "program": "our DFT code", "known_error": "In our tests on eleven compounds of Cr to Ni, VASP's U, which acts on other orbitals than our DFT code's, gave the d states 1 to 9 points more of the valence edge, in one made the lowest empty state another band's, and moved the d states' centre up by up to 0.4 eV and the anion's p down by up to 0.6 in the five where those were compared, while another choice of orbitals often changes a share by 10 to 60% of itself."}, "notes": ["Our DFT code projects the states on free atoms' orbitals, made orthogonal by Löwdin's method, and our own script averages over energy, so counts and shares are approximate.", "A shell's centre is the mean energy of the middle 80% of its filled states, over all its element's atoms, and its marks are the means around their 10% and 90% points. Its count includes its share of the bonds, so a formally empty shell has one too.", "What a shell has below the lowest energy that is counted, as in the 2s bands of N, O and F, is left out, so its count can be short.", "Energies are from the valence-band top, and states are counted down to −12 eV. A shell may have gaps between its marks, so its centre is a mean and needn't be a level. Weight in a distant band can pull a mark far out, and the centre too.", "The U lowers the filled states of the shell that it acts on and raises the empty ones, so these figures depend on its size.", "In reality the 5f states of Am are much changed by spin–orbit coupling and by correlation, which are left out, so their figures are only a rough guide.", "The shares of the highest filled and the lowest empty state are means over any states that are degenerate with them. Those within 0.3 eV can differ, since a flatter band nearby can outweigh that state.", "The rest of the states lies in shells that aren't named, such as most elements' outer s, or in no orbital, as between the atoms. Most metals' empty p shells aren't projected on, so their neighbours' counts and shares take in part of that weight.", "The d shell of Am is wide enough to take in part of the neighbours' states, so its weight in the filled states can be too high.", "The remaining notes are on the crystal's structure and ground state.", "Nearly all the compounds of Am from which the hull is built are copies of like elements' compounds, so a missing competing phase is likelier than usual.", "A partly filled 5f shell has several states in r²SCAN, and a calculation can end in one that is up to 0.1 eV per atom above the lowest, with another gap and another ranking of the magnetic orders. In our tests against measurement, r²SCAN bound trivalent americium too weakly, by about 0.8 eV for each Am atom, and tetravalent by 0.4. So it can make americium divalent where it really isn't.", "The ground state's moments on americium are the spins alone, without the orbital moments that spin–orbit coupling brings. In trivalent americium, the usual kind, the orbital moment cancels the spin, so americium may really have no moment.", "r²SCAN puts the filled 5f levels of americium too high and the empty ones too low, so the real gap may be much wider than r²SCAN's, as it was by 1.5 to 2 eV in our tests of three dioxides.", "r²SCAN+U can choose the wrong magnetic order, or give one to a crystal that really has none."], "caution": "The crystal's structure or ground state is in some doubt; see the notes after the results.", "structure": {"cell": {"a": 5.521, "b": 5.597, "c": 6.996, "alpha": 105.05, "beta": 101.88, "gamma": 106.81}, "sites": [["Am", "2i", 0.3408, 0.6877, 0.2349], ["V", "1a", 0, 0, 0], ["V", "1b", 0, 0, 0.5], ["Si", "2i", 0.3143, 0.673, 0.7429], ["O", "2i", 0.0649, 0.9123, 0.2406], ["O", "2i", 0.0925, 0.6687, 0.8655], ["O", "2i", 0.2684, 0.3757, 0.5934], ["O", "2i", 0.3112, 0.8668, 0.6033], ["O", "2i", 0.3987, 0.2393, 0.081]], "relaxed_in": "r²SCAN+U (U = 1 eV on V)", "starting_structure": "a guess, made by putting other elements into another crystal's structure, with its cell estimated from like compounds, by learned potentials and a fit to DFT's volumes"}, "values": {"filled_shells": {"Am 6d": {"electrons_per_atom": 1.0, "centre_eV": -5.22, "lower_mark_eV": -7.2, "upper_mark_eV": -3.2}, "Am 5f": {"electrons_per_atom": 6.3, "centre_eV": -0.53, "lower_mark_eV": -2.1, "upper_mark_eV": -0.1}, "V 3d": {"electrons_per_atom": 3.1, "centre_eV": -2.77, "lower_mark_eV": -6.3, "upper_mark_eV": -0.3}, "Si 3p": {"electrons_per_atom": 0.9, "centre_eV": -6.47, "lower_mark_eV": -7.1, "upper_mark_eV": -4.5}, "O 2p": {"electrons_per_atom": 5.0, "centre_eV": -4.76, "lower_mark_eV": -7.2, "upper_mark_eV": -3.1}}, "shares_within_0.3_eV_of_the_valence_band_top_percent": {"Am 5f": 79, "V 3d": 12, "O 2p": 7, "Am 6d": 1, "the rest": 1}, "shares_within_0.3_eV_of_the_conduction_band_bottom_percent": {"Am 5f": 69, "V 3d": 17, "O 2p": 11, "Am 6d": 1, "the rest": 2}, "shares_of_the_highest_filled_state_percent": {"Am 5f": 71, "V 3d": 16, "O 2p": 10, "Am 6d": 1, "the rest": 1}, "shares_of_the_lowest_empty_state_percent": {"Am 5f": 88, "O 2p": 8, "Am 6d": 1, "V 3d": 1, "the rest": 2}}, "ground_state": {"method": "r²SCAN+U", "program": "our DFT code", "energy_above_hull_meV_per_atom": 0, "magnetic_order": "antiferromagnetic"}, "notes_on_the_results": {"notes": ["The remaining notes are on the crystal's structure and ground state.", "The crystal's relaxation began in space group C2/c with 16 atoms in the primitive cell, and didn't keep that symmetry.", "The electrons with a U may settle in several states, and this is the lowest that a search found in this cell."]}, "run_times": {"this_property": ["Our DFT code, r²SCAN+U single point with density of states (32 atoms, 100 k-points, 567-point k-mesh for the density of states, spin-polarised): 6.5 min on 16 vCPUs (Intel Xeon)."]}}